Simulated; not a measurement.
{"formula": "InTaS2", "space_group": "P-6m2", "property": "surface energy and work function", "of": {"face": "(1 0 -1 2)", "terminations": ["half a plane of S, with In at 0.85 Å beneath it as cut", "half a plane of S, with TaS at 0.73 Å beneath it as cut"]}, "method": {"name": "r²SCAN on a slab", "program": "dft", "known_error": "In our r²SCAN tests, work functions were 0.2 eV too low on average and up to 0.7 (37 faces of 16 crystals), and five elements' mean surface energies within 21% of measurement; compounds' are untested."}, "notes": ["The surface stress is rough: in our test on one face of a metal, it went from 0.8 to 1.9 N/m with the mesh and the thickness.", "The cut leaves half of one plane on each side, and a face that ends in a whole plane can have very different values.", "The cut breaks 7.2 Ta–S (2.46 Å), 5.7 In–In (3.31 Å), 5.7 Ta–Ta (3.31 Å) and 4.3 In–S (2.85 Å) bonds per nm², for the two new faces together.", "The slab's two sides differ, so its energy and stress are their means, and any pair of numbers is in the order of the terminations.", "The slab is bare and stoichiometric. A learned potential (PET-OMat) chose its cut and starting positions, from which r²SCAN relaxed it, with its middle held. A reconstruction may have been missed, and no other thickness was tried.", "The values leave out spin–orbit coupling."], "caution": "Some of these results are doubtful; see the notes after them.", "structure": {"cell": {"a": 3.31, "c": 8.816}, "sites": [["In", "1a", 0, 0, 0], ["Ta", "1d", "1/3", "2/3", 0.5], ["S", "2g", 0, 0, 0.3235]], "relaxed_in": "r²SCAN", "starting_structure": "a calculated one from the Materials Project", "slab": {"atoms": 56, "thickness_A": 16.8, "surface_cell": {"a": 6.62, "b": 10.52, "gamma": 90.0}}}, "values": {"mean_surface_energy_J_per_m2": 0.72, "work_function_eV": [4.83, 4.72], "mean_tensile_surface_stress_averaged_over_directions_N_per_m": 0.7, "outer_atoms_move_out_from_slab_middle_A": [{"S": 0.04}, {"S": 0.75}]}, "ground_state": {"method": "r²SCAN", "program": "dft", "energy_above_hull_meV_per_atom": 0, "magnetic_order": "none"}, "notes_on_the_results": {"notes": ["Relaxing forms new Ta–S bonds of 2.40 Å in place of severed ones.", "It moves S atoms by up to 2.3 Å, so the values are of a face that has rearranged, and may no longer end as it was cut."]}, "run_times": {"this_property": ["The learned potential PET-OMat, first guess at the structure, which DFT may not use (4 atoms): 10 s on 4 vCPUs (AMD EPYC).", "The learned potential PET-OMat, screening and relaxations of candidate slabs, 3 runs (at most 112 atoms): from 60 s (1 face) to 2.5 min (13 faces) on 16 vCPUs (AMD EPYC), summing to 4.8 min.", "r²SCAN relaxation in a fixed cell, 3 runs (cell with vacuum): from 40 s (16 atoms, 77 k-points, 5 steps) to 2.7 min (56 atoms, 24 k-points, 6 steps) on 16 vCPUs (AMD EPYC), summing to 4.8 min.", "r²SCAN single point, 6 runs: from 19 s (8 atoms, 1,360 k-points) to 2.6 min (56 atoms, 54 k-points, cell with vacuum) on 16 vCPUs (AMD EPYC), summing to 5.8 min.", "Together these used 4.1 vCPU-hours.", "These runs were for 3 cuts of its faces together."]}}